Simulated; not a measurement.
{"material": "amorphous Hf₅₆Zr₃₂Al₁₂ oxynitride with 11% N", "nominal_atomic_percent": {"Al": 4.23, "Hf": 19.73, "N": 7.13, "O": 57.65, "Zr": 11.27}, "how_its_cells_were_made": "The learned potential PET-MAD-S 1.6 cooled 6 melts of about 102 atoms (starting temperature 4300 to 4500 K) at 94 to 98 K/ps, with its pressure corrected to DFT's, to 45% of their starting temperature, and then to 300 K in a few ps. VASP, in r²SCAN+rVV10 without spin, then relaxed each glass's atoms and volume at 0 K. Springs kept the hot anions from pairing. So fast a quench leaves more disorder than a real glass has, and the composition may really crystallise or unmix.", "cell": "Number 5 of 6. One cell's values scatter about the glass's.", "atoms_in_the_cell": {"Al": 5, "Hf": 20, "N": 7, "O": 59, "Zr": 11}, "structure": {"method": "A learned potential's quench, last relaxed in r²SCAN+rVV10 by our DFT code.", "cubic_cell_side_angstrom": 10.782, "positions_angstrom": {"Al": [[9.15, 4.89, 7.91], [5.18, 5.58, 9.24], [7.01, 10.09, 9.05], [1.51, 2.25, 4.95], [4.96, 8.51, 7.67]], "Hf": [[9.59, 9.4, 1.94], [8.18, 7.08, 10.22], [5.57, 0.84, 6.51], [6.89, 2.74, 8.89], [4.52, 4.22, 6.26], [4.68, 6.83, 3.99], [6.1, 1.27, 0.96], [9.8, 4.29, 4.8], [5.29, 7.95, 0.67], [3.0, 10.18, 4.16], [8.33, 3.91, 1.37], [2.32, 7.92, 9.01], [10.25, 9.62, 9.28], [9.52, 1.75, 7.05], [1.29, 4.74, 7.42], [6.11, 9.8, 3.35], [4.17, 2.46, 3.65], [6.86, 6.15, 6.67], [7.91, 6.84, 3.07], [2.13, 7.41, 1.59]], "N": [[10.6, 0.74, 8.47], [4.05, 6.47, 1.88], [0.59, 3.34, 3.8], [10.38, 3.11, 0.64], [6.87, 3.17, 0.16], [5.98, 4.6, 7.86], [6.79, 10.64, 5.11]], "O": [[3.15, 4.06, 7.72], [8.29, 7.9, 1.36], [1.48, 3.57, 9.54], [3.57, 0.44, 6.01], [4.44, 4.75, 4.06], [6.02, 7.87, 2.6], [9.26, 5.4, 3.26], [8.06, 6.24, 8.4], [2.26, 1.28, 3.66], [0.73, 8.87, 7.72], [6.92, 5.25, 2.16], [8.88, 2.55, 2.74], [0.31, 8.25, 2.13], [10.12, 0.26, 3.1], [0.71, 5.51, 5.44], [1.59, 9.45, 5.34], [1.73, 6.6, 10.46], [10.65, 5.38, 8.69], [5.61, 10.15, 7.99], [8.58, 5.15, 6.23], [7.43, 1.39, 7.41], [4.19, 1.48, 0.18], [4.25, 4.44, 10.28], [9.71, 7.84, 5.79], [4.67, 0.51, 3.33], [5.21, 10.01, 1.12], [9.95, 7.8, 9.98], [6.74, 8.62, 10.02], [1.54, 9.62, 9.98], [9.85, 10.51, 0.28], [8.75, 2.58, 5.25], [5.65, 2.78, 2.36], [2.4, 1.1, 8.96], [2.65, 9.5, 2.24], [9.12, 5.43, 0.26], [8.48, 9.6, 8.17], [6.96, 0.79, 9.97], [6.54, 8.11, 6.89], [10.61, 3.54, 6.76], [5.38, 2.59, 5.37], [4.73, 6.22, 6.09], [2.78, 3.42, 5.23], [0.85, 1.28, 6.17], [4.46, 7.15, 8.76], [3.17, 3.62, 2.25], [7.35, 0.32, 2.33], [1.91, 6.65, 7.4], [6.12, 6.18, 10.66], [2.46, 6.93, 4.01], [1.5, 1.07, 0.91], [8.25, 8.91, 3.74], [4.53, 8.85, 4.46], [3.3, 9.12, 7.66], [9.33, 0.09, 5.78], [1.15, 5.56, 1.89], [3.45, 8.44, 0.03], [4.99, 2.13, 8.15], [8.78, 3.27, 8.5], [6.75, 6.56, 4.65]], "Zr": [[0.35, 5.03, 10.77], [3.02, 10.49, 0.5], [0.18, 1.98, 2.32], [1.82, 10.68, 7.29], [8.25, 9.23, 6.04], [0.88, 7.63, 5.85], [5.06, 4.62, 1.42], [3.51, 2.72, 9.36], [8.42, 0.98, 4.1], [2.14, 4.88, 3.53], [0.51, 1.77, 10.04]]}}, "density": {"method": "The volume that VASP's r²SCAN+rVV10 gave after the learned potential's quench.", "known_error": "It was 4% from the measured density (root mean square) in 45 oxide glasses and dense films.", "g_per_cm3": 7.62}, "thermal_conductivity": {"method": "Calculated by the harmonic theory of Allen and Feldman, in r²SCAN+rVV10 without spin, by our plane-wave PAW DFT code. That relaxed the cell's atoms again at its volume, to 0.003 eV/Å, and found its force constants by perturbation theory, at 500 eV and Γ. They were interpolated to 4×4×4 wavevectors, with the long-ranged forces of the Born charges. A mode's diffusivity sums its couplings to the others by the heat flux, and we gave that sum's delta function a Gaussian's standard deviation of 1.1 meV, which is four spacings of the lower half of the modes. The modes have Bose–Einstein statistics, and the structure is frozen at every temperature. Anharmonicity, the long free paths of sound waves, any electrons' heat and a film's interfaces are left out.", "known_error": "It usually reads low, and it failed its check on films. For about 55 bulk oxide glasses at room temperature, it gave a median 0.8 of the measured value, and 0.65 to 1.1 for eight in ten. About a quarter of those were measured as diffusivities, which we multiplied by our own heat capacities. For 19 oxide and nitride films the median was 0.8 too, but that range was 0.5 to 1.6, and it predicted the changes between one laboratory's films no better than assuming none. In–Zn and In–Ga–Zn oxides read 0.45 to 0.75, and no oxide of Hf or Zr could be checked. Other temperatures are nearly unchecked, and the cold values can be much lower still, as Si₃N₄'s was at 100 K.", "at_300_k_w_per_m_k": 0.886, "along_x_y_and_z_at_300_k_w_per_m_k": [0.818, 0.97, 0.87], "by_temperature_w_per_m_k": {"100 K": 0.424, "150 K": 0.594, "200 K": 0.723, "250 K": 0.818, "300 K": 0.886, "400 K": 0.972, "500 K": 1.02, "600 K": 1.05}}, "dielectric_response": {"method": "Perturbation theory in r²SCAN+rVV10 by our DFT code, on a shifted 2×2×2 mesh, with the ions' part from the harmonic modes at Γ. One soft mode can dominate that part in a cell.", "known_error": "These weren't themselves checked against measurements. In 356 oxide cells both constants were a median 2% above those of a method in VASP, whose static constant erred by about 25% against measured oxides. That one was 1.6 to 1.8 times too high for five of nine films with much La or Zr, and only 0.4 to 0.6 of the four highest measured constants, those of Nb₂O₅, SrTa₂O₆, LaLuO₃ and a bismuth borate.", "electronic_dielectric_constant": 4.64, "static_dielectric_constant": 27.6, "mean_born_charges_e": {"Al": 2.96, "Hf": 5.01, "N": -3.18, "O": -2.52, "Zr": 5.06}}, "run_times": ["r²SCAN+rVV10 relaxation, perturbation theory with a field and Allen–Feldman sums in our DFT code (102 atoms): 843 s on 16 vCPUs (AMD EPYC)."]}